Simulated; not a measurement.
{"formula": "C22H16F6O2S2", "space_group": "P-1", "property": "relaxed structure and formation energy", "method": {"name": "r²SCAN+rVV10", "program": "dft", "known_error": "On molecular and organic crystals with hydrogen in our tests, none with a Hubbard U, it put 14 formation energies 0.1 eV per atom below their measured enthalpies, and made volumes 5% too small, on average. Its competing phases and elements may have used any of our builds. Put on one zero, their energies agreed within 0.13 meV per atom in nine of ten, but about one magnetic run in fifty ended in another state."}, "notes": ["The hull is built from a list of measured and predicted phases of these elements, in the same method. Most of those were relaxed by a learned potential and then loosely by DFT, which in a few left the potential's cell as it was.", "The formation energy leaves out zero-point energy, which matters with so much hydrogen.", "The cohesive energy is relative to free atoms, and not to free molecules.", "An organic compound can lie far above the hull and still keep, since its bonds change only over high barriers.", "The groups are judged by their atoms' distances, and leave out bonds to metals.", "A label such as C1 counts that element's sites, in the structure's order.", "The formation energy is relative to graphite, H₂ molecules, O₂ molecules, orthorhombic S₈ and F₂ molecules.", "Our list of phases has no other structure of this formula, so none was compared.", "In a crystal of molecules, the gap in r²SCAN+rVV10 was typically 35 to 45% narrower than by G₀W₀ in our tests."], "structure": {"cell": {"a": 6.799, "b": 8.523, "c": 10.072, "alpha": 90.95, "beta": 109.15, "gamma": 114.6}, "sites": [["C", "2i", 0.0127, 0.4557, 0.1816], ["C", "2i", 0.1633, 0.9073, 0.6128], ["C", "2i", 0.1923, 0.7714, 0.5586], ["C", "2i", 0.3057, 0.1622, 0.939], ["C", "2i", 0.315, 0.526, 0.4083], ["C", "2i", 0.3558, 0.0563, 0.7025], ["C", "2i", 0.3656, 0.3946, 0.3682], ["C", "2i", 0.4145, 0.7808, 0.593], ["C", "2i", 0.394, 0.0672, 0.3182], ["C", "2i", 0.4216, 0.9309, 0.2637], ["C", "2i", 0.452, 0.6359, 0.5428], ["H", "2i", -0.01, 0.8969, 0.5861], ["H", "2i", 0.0743, 0.6837, 0.8154], ["H", "2i", 0.0406, 0.6567, 0.4901], ["H", "2i", 0.1178, 0.4993, 0.8688], ["H", "2i", 0.1272, 0.4775, 0.1215], ["H", "2i", 0.2193, 0.0534, 0.2924], ["H", "2i", 0.2653, 0.3151, 0.2628], ["H", "2i", 0.2711, 0.8149, 0.1956], ["O", "2i", 0.1398, 0.5572, 0.3214], ["S", "2i", 0.315, 0.2292, 0.7709], ["F", "2i", 0.1451, -0.0031, 0.9244], ["F", "2i", 0.2531, 0.2696, 1.005], ["F", "2i", 0.5091, 0.173, 0.0272]], "relaxed_in": "r²SCAN+rVV10", "before_relaxation": {"source": "a measured one from the Crystallography Open Database", "space_group": "P-1", "cell": {"a": 6.988, "b": 8.821, "c": 10.29, "alpha": 93.73, "beta": 109.11, "gamma": 112.22}, "sites": [["C", "2i", 0.0253, 0.4533, 0.1835], ["C", "2i", 0.1625, 0.8978, 0.6131], ["C", "2i", 0.1936, 0.7645, 0.5614], ["C", "2i", 0.3072, 0.1778, 0.9243], ["C", "2i", 0.3228, 0.5249, 0.4079], ["C", "2i", 0.3436, 0.0446, 0.6936], ["C", "2i", 0.375, 0.3966, 0.3688], ["C", "2i", 0.4084, 0.7759, 0.589], ["C", "2i", 0.4109, 0.0737, 0.3319], ["C", "2i", 0.4412, 0.9397, 0.2802], ["C", "2i", 0.4498, 0.6325, 0.5407], ["H", "2i", 0.0184, 0.8885, 0.5936], ["H", "2i", 0.045, 0.6607, 0.8087], ["H", "2i", 0.07, 0.6659, 0.5075], ["H", "2i", 0.0872, 0.511, 0.8658], ["H", "2i", 0.1207, 0.461, 0.1327], ["H", "2i", 0.2665, 0.0633, 0.3134], ["H", "2i", 0.2905, 0.3276, 0.2794], ["H", "2i", 0.3184, 0.8397, 0.2284], ["O", "2i", 0.154, 0.5573, 0.3195], ["S", "2i", 0.3019, 0.2175, 0.758], ["F", "2i", 0.158, 0.0262, 0.9195], ["F", "2i", 0.2664, 0.2885, 0.9875], ["F", "2i", 0.4957, 0.1824, 0.0096]]}}, "values": {"formation_energy_eV_per_atom": -0.35, "energy_above_hull_meV_per_atom": 257, "cohesive_energy_eV_per_atom": 5.02, "band_gap_eV": 2.39, "gap_is_direct": false, "least_direct_gap_eV": 2.41, "density_g_per_cm3": 1.65, "volume_Å3_per_atom": 10.28, "magnetic_order": "none", "covalent_groups_of_non_metals_per_formula_unit": {"C22H16F6O2S2": 1}, "dimensions_of_bonding": 0, "is_polar": false, "nearest_neighbours_Å": {"C–H": 1.08, "C–F": 1.34, "C–O": 1.36, "C–C": 1.38, "C–S": 1.78}, "neighbours": {"C1": "3 H at 1.09 Å and 1 O at 1.42 Å", "C2, C3, C7, C9 and C10": "1 H at 1.08 Å and 2 C at 1.38 to 1.40 Å (C–C–C 120 to 123°)", "C4": "3 F (2 at 1.34 and 1 at 1.35 Å) and 1 S at 1.81 Å", "C5": "1 O at 1.36 Å and 2 C at 1.39 and 1.41 Å", "C6": "2 C at 1.39 Å (120° apart) and 1 S at 1.78 Å", "C8 and C11": "3 C at 1.40 to 1.47 Å", "H1, H2, H3, H4, H5, H6, H7 and H8": "1 C at 1.08 to 1.09 Å", "O": "2 C at 1.36 and 1.42 Å (118° apart)", "S": "2 C at 1.78 and 1.81 Å (98° apart)", "F1, F2 and F3": "1 C at 1.34 to 1.35 Å"}, "lowest_mixture_of_other_formulas": [{"formula": "C", "share_of_atoms": 0.427}, {"formula": "(H3O)(HF)3F", "space_group": "P-1", "share_of_atoms": 0.229, "formation_energy_eV_per_atom": -1.541, "structure_is_from": "the Materials Project"}, {"formula": "CH4", "space_group": "I-43m", "share_of_atoms": 0.156, "formation_energy_eV_per_atom": -0.258, "structure_is_from": "the Materials Project"}, {"formula": "(H3O)(HF)F", "space_group": "P2_1/c", "share_of_atoms": 0.146, "formation_energy_eV_per_atom": -1.46, "structure_is_from": "the Materials Project"}, {"formula": "S", "share_of_atoms": 0.042}], "energy_above_that_mixture_meV_per_atom": 257}, "measured": ["Measured at 298 K: a = 6.988 Å, b = 8.821 Å, c = 10.290 Å, α = 93.73°, β = 109.11° and γ = 112.22° (Chem.Commun., 2011; COD 7105908). The relaxed volume is 8.9% smaller. In the measured cell, the relaxed fractional coordinates put every atom but H within 0.27 Å of its measured place, and every H within 0.37 Å. A measured place of H is often rough, above all where it was found with X-rays, which hardly see H and put it too near the atom that it is bonded to. One C atom's 3 nearest F in the measured crystal lie at a mean of 1.32 Å, and in the relaxed one the same atoms lie at a mean of 1.34 Å. Either the calculation or the measurement may be at fault, since published coordinates are often much less sure than the cell.", "Measured: volume 11.29 Å³/atom (298 K, diffraction)."], "notes_on_the_results": {"notes": ["DFT reaches this structure both by itself and after a learned potential has taken the relaxation's first steps. No distortion of lower symmetry was looked for, except any that an order of spins or orbitals brings, so the crystal may be unstable against one.", "Its volume ends 9% smaller than in the measured structure from which it began. The calculation leaves out thermal and zero-point expansion.", "The strongest bonds, judged by their lengths, form separate C₂₂H₁₆O₂S₂F₆ groups, and the shortest contact between those is H–H at 2.31 Å. Between atoms other than H it is F–F at 2.88 Å.", "No moments survive from a start with parallel spins.", "The band gap is indirect, from the zone-boundary point k = (0, 0.5, −0.5) to the zone-boundary point k = (0.5, −0.5, 0). The least direct gap lies at the zone-boundary point k = (0.5, −0.5, 0). Here k is in the reciprocal axes of the conventional cell."]}, "run_times": {"relaxation_and_ground_state": ["The learned potential PET-MAD, first guess at the structure, which DFT may not use (48 atoms): 37 s on 4 vCPUs (AMD EPYC).", "r²SCAN+rVV10 single point, 2 runs (48 atoms, 18 k-points, spin-polarised): 9 to 10 s each on 16 vCPUs (AMD EPYC).", "r²SCAN+rVV10 relaxation, 5 runs (48 atoms): from 8 s (18 k-points, 2 steps) to 29 s (18 k-points, 15 steps) on 16 vCPUs (AMD EPYC), summing to 95 s.", "r²SCAN+rVV10 single point with band energies, 2 runs (48 atoms, 18 k-points): 9 s (bands at 29 k-points) and 19 s (bands at 92 k-points) on 16 vCPUs (AMD EPYC).", "Together these used 40 vCPU-minutes."]}}